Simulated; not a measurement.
{"formula": "BaIrZnGa2", "space_group": "P4/mmm", "property": "surface energy and work function", "of": {"face": "(0 0 1)", "terminations": ["BaZn, with IrGa2 at 2.46 Å beneath it as cut", "IrGa2, with BaZn at 2.46 Å beneath it as cut"]}, "method": {"name": "r²SCAN on a slab", "program": "dft", "known_error": "In our r²SCAN tests, work functions were 0.2 eV too low on average and up to 0.7 (37 faces of 16 crystals), and five elements' mean surface energies within 21% of measurement; compounds' are untested."}, "notes": ["The surface stress is rough: in our test on one face of a metal, it went from 0.8 to 1.9 N/m with the mesh and the thickness.", "The cut breaks 17.3 Ba–Ga (3.44 Å) and 4.3 Ir–Zn (2.46 Å) bonds per nm², for the two new faces together.", "The slab's two sides differ, so its energy and stress are their means, and any pair of numbers is in the order of the terminations.", "The slab is bare and stoichiometric. A learned potential (PET-OMat) chose its cut and starting positions, from which r²SCAN relaxed it, with its middle held. A reconstruction may have been missed, and no other thickness was tried.", "The values leave out spin–orbit coupling."], "caution": "Some of these results are doubtful; see the notes after them.", "values": {"mean_surface_energy_J_per_m2": 0.87, "work_function_eV": [3.0, 4.67], "mean_tensile_surface_stress_averaged_over_directions_N_per_m": 2.0, "outer_atoms_move_out_from_slab_middle_A": [{"Ba": 0.18, "Zn": 0.05}, {"Ir": -0.09, "Ga": 0.35}]}, "structure": {"cell": {"a": 4.811, "c": 4.924}, "sites": [["Ba", "1a", 0, 0, 0], ["Ir", "1d", 0.5, 0.5, 0.5], ["Zn", "1c", 0.5, 0.5, 0], ["Ga", "2e", 0, 0.5, 0.5]], "relaxed_in": "r²SCAN", "starting_structure": "a calculated one from the Open Quantum Materials Database", "slab": {"atoms": 15, "thickness_A": 14.8, "surface_cell": {"a": 4.81, "b": 4.81, "gamma": 90.0}}}, "ground_state": {"method": "r²SCAN", "program": "dft", "energy_above_hull_meV_per_atom": 0, "magnetic_order": "none"}, "notes_on_the_results": {"notes": ["The slab loses the crystal's weak moments, of up to 0.03 μB, so its energy is counted from the crystal without them. A run can lose moments even where they would lower its energy, so a slab with moments may be lower.", "Another cut of this face gives 0.92 J/m²."]}, "run_times": {"this_property": ["The learned potential PET-OMat, first guess at the structure, which DFT may not use (5 atoms): 10 s on 4 vCPUs (Intel Xeon).", "The learned potential PET-OMat, screening and relaxations of candidate slabs, 3 runs (at most 96 atoms): from 48 s (1 face) to 5.1 min (12 faces) on 16 vCPUs (AMD EPYC), summing to 7.3 min.", "r²SCAN relaxation in a fixed cell, 6 runs (spin-polarised, cell with vacuum): from 75 s (15 atoms, 64 k-points, 5 steps) to 4.2 min (15 atoms, 48 k-points, 6 steps) on 16 vCPUs, summing to 14 min.", "r²SCAN single point, 13 runs: from 19 s (15 atoms, 132 k-points, cell with vacuum) to 4.7 min (30 atoms, 72 k-points, spin-polarised, cell with vacuum) on 16 vCPUs, summing to 15 min.", "r²SCAN single point, 3 runs: from 24 s (5 atoms, 2,016 k-points) to 63 s (15 atoms, 144 k-points, cell with vacuum) on 4 vCPUs (Intel Xeon), summing to 2.2 min.", "Together these used 9.7 vCPU-hours.", "These runs were for 6 cuts of its faces together."]}}